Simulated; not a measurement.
{"reaction": "Ni(EtCp)2 + NH3 → Ni(EtCp)(NH2) + EtCpH", "what": "Exchange of EtCp in bis(ethylcyclopentadienyl)nickel with NH3, in the gas", "ligands": {"EtCp": "ethylcyclopentadienyl", "NH2": "amido"}, "about": "Each species is calculated as one uncharged molecule in vacuum, in its lowest form found, whatever its form in a real solid, liquid or vapour. Molecules are chosen to fill series, and some have never been made.", "series": ["Exchange of EtCp in M(EtCp)2 with NH3, in the gas", "Exchange of X in NiX2 with NH3, in the gas", "Exchange of EtCp in Ni(EtCp)2 with a co-reactant, in the gas"], "method": {"program": "The DFT code, in Gaussian basis sets, with all electrons and scalar relativity (X2C).", "structures": "Shapes, conformers and spins were searched with the learned potential OrbMol-v2. The lowest few of each spin were then relaxed in PBE0-D3(BJ), which also gave the harmonic vibrations. That used x2c-TZVPPall on C and H, and the energies' basis on other atoms.", "energies": "Single points on those structures, each with a search for lower electronic states, in x2c-TZVPPall (quadruple zeta from K on) with added diffuse functions, and with no counterpoise correction. Open shells are unrestricted, and so is a singlet where that lowers it. Each species has the spin that is lowest in ωB97M-V, which is the main method. ωB97M(2) is a double hybrid. Its second-order term can fail badly for a partly filled d shell, above all in the first row.", "thermal_terms": "An ideal gas at 1 bar, of rigid rotors with PBE0-D3(BJ)'s unscaled harmonic vibrations. The entropy of modes under about 100 cm⁻¹ is damped by Grimme's formula. Only one conformer counts, so entropies and free energies of floppy molecules are rough. All the methods share these terms, and the spin–orbit shift.", "charges_and_bond_orders": "Intrinsic charges and spin populations come from the DFT code's own form of intrinsic atomic orbitals, and bond orders are Wiberg–Mayer indices in similar orbitals.", "spin_orbit_coupling": "Only degenerate radicals' first-order lowering is counted, from their PBE0 orbitals, or for a free atom from the DFT code's built-in PBE atom."}, "check_against_measurements": "This reaction counts as unchecked, as the check had too few cases like it. On 30 measured exchange enthalpies (nearly all the mean, per ligand, of replacing all of a centre's halides, methyls or hydrides with HF or water), ωB97M-V is off by a mean of 5 kJ/mol (11%), and passes the marks that were set beforehand.", "check_of_the_search": "Of 139 random reactions that were searched again, with 2.5 times the effort and other random starts, 0 of 263 species and 2 of 32 saddles came out over 4 kJ/mol lower. The largest fall in a barrier was 41 kJ/mol (13%). The reaction enthalpies moved by a mean of 0.1 kJ/mol (0.04%). That leaves out 1 whose repeat hadn't ended.", "products_less_reactants": {"enthalpy_at_298_K_kJ_per_mol": {"ωB97M-V": 122.9, "PBE0-D3(BJ)": 119.4, "r²SCAN-D4": 124.3, "ωB97M(2)": 150.2}, "agreement": "The 4 values agree on its sign. They span 31 kJ/mol, or 25% of ωB97M-V's.", "its_parts_kJ_per_mol": {"ωB97M-V electronic energy": 126.5, "spin–orbit shift": 0.0, "PBE0-D3(BJ) zero-point energy": -1.0, "heating to 298 K": -2.5}, "PBE0-D3(BJ)_entropy_at_298_K_J_per_mol_K": 52, "ωB97M-V_Gibbs_energy_at_1_bar_kJ_per_mol": {"298 K": 108, "500 K": 96, "700 K": 84}, "D3(BJ)_dispersion's_part_of_PBE0's_value_kJ_per_mol": 16.8}, "barrier": {"path": "One step, in the reactant's spin, in which one molecule of the co-reactant binds to the centre, and passes a hydrogen to the leaving ligand's donor atom. No other mechanism was searched, and one may be faster. Any complex of the two reactants isn't calculated here. Where a Lewis acid meets a base such as NH3 or H2O, the barrier from their complex can be higher by 100 kJ/mol or more.", "search": "It's the lowest found in 40 tries with the learned potential OrbMol-v2, refined in PBE0-D3(BJ). It was followed downhill to both sides in PBE0-D3(BJ) too.", "check_against_measurements": "This kind of step is unchecked, as the check had no such case. A check on 9 measured activation energies (of β-hydride elimination from alkyls of B, Al and Ga, and of the decay of SiH4, Si2H6 and GeH4) missed its marks, as only 5 gave a saddle in PBE0. With ωB97M-V added for such saddles, 9 of the same cases give one, and ωB97M-V is off by a mean of 10 kJ/mol (6.3%), and most on Si2H6, whose saddle lies under its products. Its changes between like molecules are 83% off, and too few are clear for a verdict.", "from_the_separate_reactants_to_the_saddle_without_tunnelling": {"enthalpy_at_298_K_kJ_per_mol": {"ωB97M-V": 128.0, "PBE0-D3(BJ)": 114.8, "r²SCAN-D4": 113.5, "ωB97M(2)": 159.1}, "agreement": "The 4 values agree on its sign. They span 46 kJ/mol, or 36% of ωB97M-V's.", "its_parts_kJ_per_mol": {"ωB97M-V electronic energy": 136.4, "spin–orbit shift": 0.0, "PBE0-D3(BJ) zero-point energy": -4.4, "heating to 298 K": -4.0}, "PBE0-D3(BJ)_entropy_at_298_K_J_per_mol_K": -149, "ωB97M-V_Gibbs_energy_at_1_bar_kJ_per_mol": {"298 K": 173, "500 K": 204, "700 K": 236}, "D3(BJ)_dispersion's_part_of_PBE0's_value_kJ_per_mol": -15.6}, "saddle_in_PBE0-D3(BJ)": {"imaginary_wavenumber_cm⁻¹": 524, "breaking": [{"bond": "N–H", "length_Å": 1.6, "order": 0.26}, {"bond": "Ni–C", "length_Å": 3.3, "order": 0.02}], "forming": [{"bond": "C–H", "length_Å": 1.221, "order": 0.58}, {"bond": "Ni–N", "length_Å": 1.908, "order": 0.55}], "moving_hydrogen's_intrinsic_charge_e": 0.25, "centre's_intrinsic_charge_e": 1.14, "atoms_Å": "Ni 0.000 0.000 0.000; C 1.774 0.856 0.906; C 1.811 1.148 -0.481; C 2.856 0.691 -1.448; C 2.292 0.118 -2.740; C 0.682 1.957 -0.768; C -0.050 2.150 0.427; C 0.623 1.464 1.465; H 2.497 0.255 1.436; H 3.484 -0.057 -0.957; H 3.517 1.534 -1.681; H 1.685 0.855 -3.269; H 1.660 -0.749 -2.532; H 3.093 -0.195 -3.412; H 0.402 2.326 -1.743; H -0.976 2.695 0.522; H 0.312 1.411 2.497; C -0.859 -3.171 -0.308; C -0.908 -2.553 1.016; C -2.148 -2.427 1.831; C -2.059 -1.434 2.976; C 0.344 -2.054 1.287; C 1.248 -2.464 0.229; C 0.550 -3.190 -0.684; H -1.535 -3.981 -0.568; H -2.977 -2.156 1.168; H -2.411 -3.417 2.222; H -1.834 -0.431 2.606; H -1.273 -1.712 3.681; H -2.998 -1.389 3.528; H 0.635 -1.543 2.194; H 2.300 -2.221 0.186; H 0.939 -3.602 -1.604; N -1.385 -0.604 -1.164; H -1.207 -2.176 -0.925; H -1.381 -0.171 -2.079; H -2.326 -0.488 -0.807"}}, "rates": {"method": "Transition-state theory for this one path, with no tunnelling or recrossing, for a free precursor molecule in 100 Pa of the co-reactant. It's capped where the step or its reverse would outrun the collisions of hard spheres 5 Å across. Where the two bind by over about 90 kJ/mol, most of the precursor can be held as their complex, and reacts more slowly than this. It's the forward rate alone, in the high-pressure limit, so a small molecule at a reactor's pressure can be far slower, and a surface far faster. The rates aren't checked against measurements, and an error of 10 kJ/mol changes one 8-fold at 300 °C. The methods share their entropies, whose error can be tenfold too, and isn't in the spread.", "200 °C": {"log10_of_the_rate_per_s": {"ωB97M-V": -12.1, "PBE0-D3(BJ)": -10.6, "r²SCAN-D4": -10.5, "ωB97M(2)": -15.5}, "spread_across_methods_in_powers_of_ten": 5.0, "in_ωB97M-V": {"set_by": "the saddle", "ΔH_kJ_per_mol": 128, "log10_of_the_prefactor_of_exp(−ΔH/RT)_per_s": 2.1}}, "300 °C": {"log10_of_the_rate_per_s": {"ωB97M-V": -9.6, "PBE0-D3(BJ)": -8.4, "r²SCAN-D4": -8.3, "ωB97M(2)": -12.4}, "spread_across_methods_in_powers_of_ten": 4.2, "in_ωB97M-V": {"set_by": "the saddle", "ΔH_kJ_per_mol": 129, "log10_of_the_prefactor_of_exp(−ΔH/RT)_per_s": 2.2}}, "400 °C": {"log10_of_the_rate_per_s": {"ωB97M-V": -7.8, "PBE0-D3(BJ)": -6.8, "r²SCAN-D4": -6.7, "ωB97M(2)": -10.2}, "spread_across_methods_in_powers_of_ten": 3.5, "in_ωB97M-V": {"set_by": "the saddle", "ΔH_kJ_per_mol": 130, "log10_of_the_prefactor_of_exp(−ΔH/RT)_per_s": 2.3}}}, "species": [{"species": "Ni(EtCp)2", "name": "bis(ethylcyclopentadienyl)nickel", "formula": "C14H18Ni", "spin": "triplet", "⟨S²⟩_in_ωB97M-V": 2.011, "spins_tried": ["singlet", "triplet"], "electronic_energies_of_other_low_spins_over_this_one_kJ_per_mol": {"broken-symmetry singlet (a mixture of spins, with ⟨S²⟩ = 1.01 in ωB97M-V)": {"ωB97M-V": 42.2, "PBE0-D3(BJ)": 38.6, "r²SCAN-D4": 32.8, "ωB97M(2)": 23.2}}, "starts_relaxed": {"by the learned potential": 98, "by DFT, until clearly higher": 4}, "in_PBE0-D3(BJ)": {"bonds_to_the_centre": [{"ligand": "EtCp", "count": 2, "binds": "by 5 of its 5 possible donor atoms", "distances_Å": {"Ni–C": [2.176, 2.177, 2.18, 2.181, 2.189]}, "sum_of_those_bonds'_orders": 0.89, "ligand's_intrinsic_charge_e": -0.58}], "angles_degrees": {"EtCp–Ni–EtCp": [179]}, "centre's_charge_e": {"intrinsic": 1.15, "Bader": 0.84}, "centre's_intrinsic_spin_population": 1.31, "dipole_moment_D": 0.51, "highest_filled_level_eV": -5.02, "orbital_gap_eV": 4.19, "zero_point_energy_kJ_per_mol": 735.7, "entropy_at_298_K_J_per_mol_K": 525, "strongest_harmonic_infrared_bands_[cm⁻¹,km/mol]": [[786, 96], [801, 74], [3028, 60], [3052, 45], [3127, 114]], "atoms_Å": "Ni 0.000 0.000 0.000; C 0.146 1.900 1.051; C 1.438 1.544 0.581; C 2.647 1.324 1.432; C 3.689 0.407 0.813; C 1.361 1.480 -0.835; C 0.038 1.799 -1.231; C -0.714 2.060 -0.063; H -0.132 2.020 2.088; H 2.331 0.922 2.399; H 3.107 2.294 1.650; H 4.084 0.822 -0.116; H 3.262 -0.571 0.584; H 4.531 0.261 1.491; H 2.169 1.215 -1.499; H -0.333 1.815 -2.244; H -1.763 2.311 -0.025; C -1.613 -1.451 0.119; C -0.801 -1.593 1.275; C -1.258 -1.426 2.689; C -0.153 -1.067 3.667; C 0.497 -1.956 0.829; C 0.481 -2.044 -0.586; C -0.826 -1.732 -1.025; H -2.653 -1.164 0.119; H -2.041 -0.663 2.719; H -1.737 -2.356 3.016; H 0.339 -0.137 3.376; H 0.610 -1.846 3.711; H -0.550 -0.940 4.675; H 1.356 -2.124 1.460; H 1.324 -2.283 -1.215; H -1.159 -1.691 -2.051"}}, {"species": "NH3", "name": "ammonia", "formula": "H3N", "smiles": "N", "spin": "singlet"}, {"species": "Ni(EtCp)(NH2)", "name": "amido(ethylcyclopentadienyl)nickel", "formula": "C7H11NNi", "spin": "triplet", "⟨S²⟩_in_ωB97M-V": 2.011, "spins_tried": ["singlet", "triplet"], "electronic_energies_of_other_low_spins_over_this_one_kJ_per_mol": {"broken-symmetry singlet (a mixture of spins, with ⟨S²⟩ = 0.85 in ωB97M-V)": {"ωB97M-V": 39.8, "PBE0-D3(BJ)": 37.4, "r²SCAN-D4": 26.1, "ωB97M(2)": 12.3}}, "starts_relaxed": {"by the learned potential": 78, "by DFT, until clearly higher": 6}, "in_PBE0-D3(BJ)": {"bonds_to_the_centre": [{"ligand": "EtCp", "count": 1, "binds": "by 5 of its 5 possible donor atoms", "distances_Å": {"Ni–C": [2.124, 2.137, 2.151, 2.17, 2.182]}, "sum_of_those_bonds'_orders": 0.93, "ligand's_intrinsic_charge_e": -0.59}, {"ligand": "NH2", "count": 1, "distances_Å": {"Ni–N": 1.793}, "bond_order": 0.8, "relaxed_force_constant_N_per_m": 336, "ligand's_intrinsic_charge_e": -0.5}], "angles_degrees": {"EtCp–Ni–N": [158]}, "centre's_charge_e": {"intrinsic": 1.1, "Bader": 0.9}, "centre's_intrinsic_spin_population": 1.45, "dipole_moment_D": 0.39, "highest_filled_level_eV": -5.71, "orbital_gap_eV": 4.0, "zero_point_energy_kJ_per_mol": 433.0, "entropy_at_298_K_J_per_mol_K": 430, "strongest_harmonic_infrared_bands_[cm⁻¹,km/mol]": [[349, 84], [605, 34], [688, 60], [817, 52], [3126, 55]], "atoms_Å": "Ni 0.000 0.000 0.000; C 0.213 1.026 -1.900; C -0.913 0.167 -1.975; C -2.321 0.588 -2.245; C -3.357 -0.110 -1.377; C -0.446 -1.154 -1.742; C 0.960 -1.104 -1.540; C 1.369 0.246 -1.642; H 0.183 2.100 -2.001; H -2.546 0.401 -3.302; H -2.393 1.670 -2.110; H -4.363 0.245 -1.610; H -3.345 -1.190 -1.533; H -3.161 0.076 -0.319; H -1.052 -2.046 -1.721; H 1.600 -1.948 -1.335; H 2.373 0.618 -1.514; N -0.509 0.762 1.541; H -0.907 1.679 1.660; H -0.420 0.320 2.444"}}, {"species": "EtCpH", "name": "1-ethylcyclopentadiene", "formula": "C7H10", "smiles": "CCC1=CC=CC1", "spin": "singlet"}], "run_times": ["search over shapes, conformers and spins, with the learned potential OrbMol-v2, 4 runs (4 to 33 atoms): 11 to 812 s each on 4 vCPUs (AMD EPYC).", "PBE0-D3(BJ) relaxations and vibrations, in the DFT code (33 atoms): 2,070 s on 16 vCPUs (AMD EPYC).", "single points in four functionals, with PBE0's charges and bond orders, in the DFT code, 3 runs (33 to 37 atoms): 392 to 752 s each on 16 vCPUs (AMD EPYC).", "PBE0-D3(BJ) relaxations and vibrations, in the DFT code (4 atoms): 7 s on 4 vCPUs (AMD EPYC).", "single points in four functionals, with PBE0's charges and bond orders, in the DFT code (4 atoms): 15 s on 4 vCPUs (AMD EPYC).", "PBE0-D3(BJ) relaxations and vibrations, in the DFT code, 2 runs (17 to 20 atoms): 26 to 2,103 s each on 8 vCPUs (AMD EPYC).", "single points in four functionals, with PBE0's charges and bond orders, in the DFT code, 3 runs (17 to 20 atoms): 40 to 692 s each on 8 vCPUs (AMD EPYC).", "search for the saddle point, with the learned potential OrbMol-v2 (37 atoms): 1,017 s on 4 vCPUs (AMD EPYC).", "PBE0-D3(BJ) saddle search and vibrations, in the DFT code (37 atoms): 2,112 s on 16 vCPUs (AMD EPYC)."]}